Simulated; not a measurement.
{"formula": "RhPdPt", "space_group": "Pmmn", "property": "Bader charges", "method": {"name": "r²SCAN, with Bader's analysis of the density", "program": "our DFT code", "known_error": "In our tests on over 100 crystals, our DFT code's and VASP's mean charges of an element differed by 0.01 e in the median, and by about 0.3 e at most, in perchlorates, where our DFT code's match a calculation with all the electrons."}, "notes": ["A Bader charge is not an oxidation state: in a salt it's usually smaller, and in an alloy it also counts how the atoms share the space.", "Our own script averages the atoms' charges, and gives any maximum of the density on a bond between two like atoms of a non-metal or metalloid to those atoms.", "Electrons between the atoms, as in an electride, count as an atom's unless the density has a maximum there.", "The values leave out spin–orbit coupling."], "structure": {"origin_choice": 2, "cell": {"a": 2.735, "b": 3.876, "c": 8.269}, "sites": [["Rh", "2a", 0.25, 0.25, 0.0791], ["Pd", "2a", 0.25, 0.25, 0.4148], ["Pt", "2a", 0.25, 0.25, 0.7551]], "relaxed_in": "r²SCAN", "starting_structure": "a calculated one from the Alexandria database"}, "values": {"mean_charges_e": {"Rh": 0.16, "Pd": 0.05, "Pt": -0.21}, "mean_basin_volumes_Å3": {"Rh": 13.7, "Pd": 14.1, "Pt": 16.0}}, "ground_state": {"method": "r²SCAN", "program": "our DFT code", "energy_above_hull_meV_per_atom": 12, "magnetic_order": "none"}, "run_times": {"this_property": ["Our DFT code, r²SCAN single point with Bader charges (6 atoms, 936 k-points): 22 s on 4 vCPUs (AMD EPYC)."]}}